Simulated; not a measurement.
{"formula": "Sc3Si", "space_group": "Pnma", "property": "Bader charges", "method": {"name": "r²SCAN, with Bader's analysis of the density", "program": "our DFT code", "known_error": "In our tests on over 100 crystals, our DFT code's and VASP's mean charges of an element differed by 0.01 e in the median, and by about 0.3 e at most, in perchlorates, where our DFT code's match a calculation with all the electrons."}, "notes": ["Sites are numbered by element in the order of the structure's list, and are given only where an element's atoms differ by 0.05 e or more.", "A Bader charge is not an oxidation state: in a salt it's usually smaller, and in an alloy it also counts how the atoms share the space.", "Our own script averages the atoms' charges, and gives any maximum of the density on a bond between two like atoms of a non-metal or metalloid to those atoms.", "Electrons between the atoms, as in an electride, count as an atom's unless the density has a maximum there.", "The remaining notes are on the crystal's structure and ground state.", "r²SCAN can give a metal moments that are too large, or that the real one lacks, and can choose the wrong order."], "caution": "The crystal's structure or ground state is in some doubt; see the notes after the results.", "structure": {"cell": {"a": 7.218, "b": 8.44, "c": 5.744}, "sites": [["Sc", "4c", 0.0319, 0.25, 0.117], ["Sc", "8d", 0.1759, 0.0536, 0.6531], ["Si", "4c", 0.3803, 0.25, 0.9339]], "relaxed_in": "r²SCAN", "starting_structure": "a calculated one from the Alexandria database"}, "values": {"mean_charges_e": {"Sc": 0.96, "Si": -2.88}, "charges_of_unlike_sites_e": {"Sc1": 1.02, "Sc2": 0.93}, "mean_basin_volumes_Å3": {"Sc": 17.4, "Si": 35.4}}, "ground_state": {"method": "r²SCAN", "program": "our DFT code", "energy_above_hull_meV_per_atom": 47, "magnetic_order": "antiferromagnetic"}, "notes_on_the_results": {"notes": ["The remaining notes are on the crystal's structure and ground state.", "In its magnetic order, a distortion shifts atoms by up to 0.02 Å, which is averaged out in the structure that is given."]}, "run_times": {"this_property": ["Our DFT code, r²SCAN single point with Bader charges (32 atoms, 144 k-points, spin-polarised): 5.2 min on 32 vCPUs (AMD EPYC).", "Our DFT code, r²SCAN single point with Bader charges (32 atoms, 144 k-points, spin-polarised): 6.5 min on 16 vCPUs (Intel Xeon).", "Together these used 4.5 vCPU-hours."]}}